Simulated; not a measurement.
{"formula": "Ca5Ga2As6", "space_group": "Pbam", "property": "point defect", "of": {"defect": "As vacancy", "site": ["As", "4h", 0.019, 0.407, 0.5]}, "method": {"name": "HSE06 supercell at one k-point, with the atoms held where r²SCAN left them after a search in PBEsol, and corrected for its size", "program": "VASP 6.6.1, with our DFT code for the band gap and the permittivities, and pydefect 0.10.1 for the correction"}, "notes": ["Charges from +3 to −1 were calculated, in a supercell of 78 atoms whose images lie 11.4 Å apart. There, at one mean-value k-point, away from Γ, VASP relaxed 16 defect structures with PBEsol, and then, with r²SCAN, the best at each charge that the defect held. A relaxation stops, often at its first step in the second functional, once it is predicted to gain under 4 meV more in the first or 8 meV in the second, and that gain is counted. One that runs out of steps may have up to 50 meV left. The size correction (after Kumagai and Oba) uses a static permittivity of 15.6 to 19.2 by axis, from our DFT code's perturbation theory with r²SCAN. That functional gives this crystal a direct gap of only 0.39 eV, so the permittivity is a rough one, from a coarse k-mesh that avoids the points of high symmetry. Of three sites it is on the one that is lowest at a charge of +1, by 0.88 and 0.89 eV in PBEsol. Its other charges were started only there, and on another site its levels may differ."], "caution": "Some of these results are doubtful; see the notes after them.", "values": {"host_band_gap_eV": 0.7, "stable_charges": [1, 0, -1], "transition_levels": [{"charges": "+1/0", "above_valence_band_eV": 0.46, "below_conduction_band_eV": 0.24}, {"charges": "0/-1", "above_valence_band_eV": 0.46, "below_conduction_band_eV": 0.24}]}, "structure": {"cell": {"a": 11.38, "b": 13.171, "c": 4.144}, "sites": [["Ca", "2a", 0, 0, 0], ["Ca", "4g", 0.0888, 0.2518, 0], ["Ca", "4g", 0.175, 0.5145, 0], ["Ga", "4h", 0.1723, 0.7121, 0.5], ["As", "4g", 0.1613, 0.8185, 0], ["As", "4h", 0.019, 0.407, 0.5], ["As", "4h", 0.1561, 0.0976, 0.5]], "relaxed_in": "r²SCAN", "starting_structure": "a measured one from the Crystallography Open Database"}, "ground_state": {"method": "r²SCAN", "program": "our DFT code", "energy_above_hull_meV_per_atom": 0, "magnetic_order": "none"}, "notes_on_the_results": {"notes": ["VASP then ran HSE06 on four of the defect's structures and on the perfect cell, with the atoms held. Those are the states that were stable in r²SCAN or might become so, and the hybrid hasn't tested any other charge. The valence-band top is the perfect cell's highest level, moved by r²SCAN's step from its k-point to the true top, and the gap of 0.7 eV is HSE06's by our DFT code.", "As the Fermi level rises through the gap, the defect's charge goes from +1 to 0, then −1. (+1/0) lies 0.46 eV above the valence-band top and 0.24 eV below the conduction-band bottom. (0/−1) lies 0.46 eV above the valence-band top and 0.24 eV below the conduction-band bottom.", "Counting from the valence-band top, the study from r²SCAN's energies, in the same gap, has (+1/0) at 0.34 eV; (0/−1) at 0.40 eV.", "At a charge of +1, its nearest As (at first 2.49 Å away) moves about 0.25 Å inwards, its nearest Ga (at first 2.68 Å away) moves about 0.45 Å outwards, and its 2 nearest Ca (at first 3.02 Å away) move about 0.1 Å outwards. At a charge of 0, with one unpaired electron and 37% of the atoms' spin on one Ga, its nearest As (at first 2.49 Å away) moves about 0.2 Å inwards, its nearest Ga (at first 2.68 Å away) moves by under 0.05 Å on average, and its 2 nearest Ca (at first 3.02 Å away) move about 0.05 Å outwards. At a charge of −1, its nearest As (at first 2.49 Å away) moves about 0.15 Å inwards, its nearest Ga (at first 2.68 Å away) moves about 0.35 Å inwards, and its 2 nearest Ca (at first 3.02 Å away) move about 0.05 Å inwards.", "Not every starting structure settled in the search for a distortion that traps an electron at a charge of +1, so a lower state at a charge of 0 may have been missed.", "The charge 0 is stable by only 0.01 eV, which is within this method's error, so it may not be stable at all.", "The remaining notes are on the crystal's structure and ground state.", "In r²SCAN, a gap as narrow as this crystal's is often half the real one, or less."], "on_the_method": {"known_error": "This sort of defect wasn't checked systematically, but donors' levels deeper than 0.1 eV were 0.3 eV from measured ones on average, and anion vacancies' 0.5 eV."}}, "run_times": {"this_property": ["Our DFT code, r²SCAN single point (26 atoms, 20 k-points): 24 s on 4 vCPUs (AMD EPYC).", "Our DFT code, HSE06 single point with band energies (26 atoms, 24 k-points, bands at 2 k-points): 5.7 min on 32 vCPUs (AMD EPYC).", "Our DFT code, r²SCAN single point with band energies (26 atoms, 32 k-points, bands at 4 k-points): 29 s on 4 vCPUs (AMD EPYC).", "Our DFT code, r²SCAN DFPT permittivity and Born charges with their ground state (26 atoms, 12 k-points): 6.8 min on 16 vCPUs (AMD EPYC).", "Our DFT code, r²SCAN DFPT Γ-point phonons with their ground state (26 atoms, 12 k-points): 34 min on 16 vCPUs (AMD EPYC).", "pydefect, finite-size charge corrections, 20 runs: 2 to 3 s each on 4 vCPUs (AMD EPYC), summing to 58 s.", "Its runs, timed or not, include those on the perfect crystal, and the semilocal search for the defect's structures."]}}